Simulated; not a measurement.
{"formula": "EuRuGe", "space_group": "P4/nmm", "property": "Bader charges", "method": {"name": "r²SCAN, with Bader's analysis of the density", "program": "our DFT code", "known_error": "In our tests on over 100 crystals, our DFT code's and VASP's mean charges of an element differed by 0.01 e in the median, and by about 0.3 e at most, in perchlorates, where our DFT code's match a calculation with all the electrons."}, "notes": ["A Bader charge is not an oxidation state: in a salt it's usually smaller, and in an alloy it also counts how the atoms share the space.", "Our own script averages the atoms' charges, and gives any maximum of the density on a bond between two like atoms of a non-metal or metalloid to those atoms.", "Electrons between the atoms, as in an electride, count as an atom's unless the density has a maximum there.", "The remaining notes are on the crystal's structure and ground state.", "r²SCAN puts Eu's filled 4f levels too high, which narrows the gap of a compound of divalent Eu or closes it, and its volume can be 5% too small.", "r²SCAN can choose the wrong magnetic order in a metal."], "structure": {"origin_choice": 2, "cell": {"a": 4.34, "c": 6.837}, "sites": [["Eu", "2c", 0.25, 0.25, 0.3183], ["Ru", "2a", 0.75, 0.25, 0], ["Ge", "2c", 0.25, 0.25, 0.8213]], "relaxed_in": "r²SCAN", "starting_structure": "a calculated one from the Open Quantum Materials Database"}, "values": {"mean_charges_e": {"Eu": 1.2, "Ru": -0.64, "Ge": -0.55}, "mean_basin_volumes_Å3": {"Eu": 22.5, "Ru": 18.9, "Ge": 23.0}}, "ground_state": {"method": "r²SCAN", "program": "our DFT code", "energy_above_hull_meV_per_atom": 0, "magnetic_order": "ferromagnetic"}, "run_times": {"this_property": ["Our DFT code, r²SCAN single point with Bader charges (6 atoms, 640 k-points, spin-polarised): 94 s on 4 vCPUs (Intel Xeon)."]}}